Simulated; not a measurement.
{"formula": "Hg2OCl", "space_group": "C2/c", "property": "Bader charges", "method": {"name": "r²SCAN, with Bader's analysis of the density", "program": "our DFT code", "known_error": "In our tests on over 100 crystals, our DFT code's and VASP's mean charges of an element differed by 0.01 e in the median, and by about 0.3 e at most, in perchlorates, where our DFT code's match a calculation with all the electrons."}, "notes": ["Sites are numbered by element in the order of the structure's list, and are given only where an element's atoms differ by 0.05 e or more.", "A Bader charge is not an oxidation state: in a salt it's usually smaller, and in an alloy it also counts how the atoms share the space.", "Our own script averages the atoms' charges, and gives any maximum of the density on a bond between two like atoms of a non-metal or metalloid to those atoms.", "The values leave out spin–orbit coupling.", "The remaining notes are on the crystal's structure and ground state.", "The gap in r²SCAN is typically 20 to 30% too narrow, by our tests."], "caution": "The crystal's structure or ground state is in some doubt; see the notes after the results.", "values": {"mean_charges_e": {"Hg": 0.78, "O": -0.97, "Cl": -0.58}, "charges_of_unlike_sites_e": {"Hg1": 0.97, "Hg2": 0.72, "Hg3": 0.71}, "mean_basin_volumes_Å3": {"Hg": 21.8, "O": 12.7, "Cl": 26.6}}, "structure": {"cell": {"a": 12.034, "b": 5.957, "c": 9.612, "beta": 105.44}, "sites": [["Hg", "4c", 0.25, 0.25, 0], ["Hg", "4e", 0, 0.5907, 0.25], ["Hg", "8f", 0.0493, 0.1928, 0.3956], ["O", "8f", 0.0792, 0.1769, 0.9385], ["Cl", "8f", 0.1924, 0.2882, 0.6435]], "relaxed_in": "r²SCAN", "starting_structure": "a measured one from the Crystallography Open Database"}, "ground_state": {"method": "r²SCAN", "program": "our DFT code", "energy_above_hull_meV_per_atom": 4, "magnetic_order": "none"}, "notes_on_the_results": {"notes": ["The remaining notes are on the crystal's structure and ground state.", "Only estimates put some other structures of this formula higher, so one may still be lower. They rest partly on a stored DFT result in our DFT code's r²SCAN+rVV10, shifted by a fit to the scale of our DFT code's r²SCAN, and partly on a structure that a learned potential relaxed, and DFT didn't."]}, "run_times": {"this_property": ["Our DFT code, r²SCAN single point with Bader charges (16 atoms, 120 k-points): 10 s on 16 vCPUs (AMD EPYC)."]}}